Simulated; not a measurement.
{"formula": "BaUHfS6", "space_group": "P-31c", "property": "spin–orbit splittings at the band edges", "method": {"name": "r²SCAN with spin–orbit coupling", "program": "dft", "known_error": "In our tests on 11 semiconductors with no atom heavier than tellurium, r²SCAN's split-off energies were typically 5% under the measured ones (in Carrier and Wei, arXiv:cond-mat/0403409), while its gaps are usually too narrow, and its spin splittings have had only one test against measurement (Sakano et al., arXiv:1205.3005)."}, "notes": ["The bands, and so the gap, were made self-consistent with spin–orbit coupling, with no atom moved.", "The crystal has an inversion, which with time reversal keeps every level twofold, so no band's spins are split.", "The remaining notes are on the crystal's structure and ground state.", "The gap in r²SCAN+rVV10 is typically 20 to 30% too narrow, by our tests.", "With spin–orbit coupling a gap in r²SCAN+rVV10 is usually too narrow, so it needn't be nearer the real one than the gap without."], "caution": "Some of these results are doubtful; see the notes after them.", "structure": {"cell": {"a": 6.631, "c": 13.194}, "sites": [["Ba", "2b", 0, 0, 0], ["U", "2c", "1/3", "2/3", 0.25], ["Hf", "2d", "2/3", "1/3", 0.25], ["S", "12i", 0.002, 0.3878, 0.6373]], "relaxed_in": "r²SCAN+rVV10", "starting_structure": "a calculated one from the Alexandria database"}, "values": {"r²SCAN_gap_without_the_coupling_eV": 1.24, "r²SCAN_gap_with_the_coupling_eV": 1.03, "valence_top_at": "Γ", "conduction_bottom_at": "Γ", "valence_spin_splitting_meV": 0, "valence_spin_splitting_coefficient_α_eV_Å": 0, "conduction_spin_splitting_meV": 0, "conduction_spin_splitting_coefficient_α_eV_Å": 0}, "ground_state": {"method": "r²SCAN+rVV10", "program": "dft", "energy_above_hull_meV_per_atom": 96, "magnetic_order": "none"}, "notes_on_the_results": {"notes": ["Without the coupling, the valence edge at Γ has three levels within 256 meV. With it, the second pair of levels there lies 215 meV lower than the first, and the third 324 meV lower. The closest fit to one threefold level has a split-off energy of 139 meV. That doesn't count as a value, since without the coupling another level lies only 82 meV beyond them, and may be among those pairs.", "Without the coupling, the conduction edge isn't a threefold level that lies clear of the other bands, so it gets no split-off energy."]}, "run_times": {"this_property": ["r²SCAN single point, 2 runs (18 atoms): 18 s (32 k-points) and 38 s (108 k-points) on 4 vCPUs (Intel Xeon).", "r²SCAN single point with band energies (18 atoms, 32 k-points, bands at 30 k-points): 7 s on 16 vCPUs (AMD EPYC).", "r²SCAN single point with band energies (18 atoms, 32 k-points, bands at 3 k-points): 21 s on 4 vCPUs (Intel Xeon).", "r²SCAN+SOC single point with band energies (18 atoms, 32 k-points, with a search for the band edges over many further k-points): 13 s on 16 vCPUs (AMD EPYC).", "Together these used 10 vCPU-minutes."]}}